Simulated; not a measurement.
{"formula": "LiNiAsO4", "space_group": "Pnma", "property": "electronic permittivity and Born charges", "method": {"name": "HSE06 perturbation theory, with the ions held, on the structure from r²SCAN+U (U = 2.4 eV on Ni), in its magnetic order", "program": "dft", "known_error": "In our tests of HSE06 on 15 magnetic insulators, beside four in which it gave no value or didn't finish, the electronic permittivity was typically 6% from the measured one, and no crystal's mean error was much over 10%, except in two compounds of Eu, whose values were 20 and 51% too high."}, "notes": ["The indices and the reflectance, at normal incidence, hold well below the gap and above the vibrations, and the polarisability is by Clausius and Mossotti's relation. A single permittivity is a mean over directions, and the single index and the reflectance follow from the mean electronic permittivity. The principal indices are listed lowest first, and the birefringence is their spread.", "Tensors have x along a and y in the plane of a and b, and a Born tensor is that of the atom at its site's listed position, with a row for each direction of the field. An element's sites are numbered in the structure's order.", "The structure's stability wasn't tested in HSE06.", "The remaining notes are on the crystal's structure and ground state.", "In our tests on oxides of divalent Mn or Ni, the gap in r²SCAN with a U was mostly too narrow, by up to 1.8 eV.", "r²SCAN+U can choose the wrong magnetic order, or give one to a crystal that really has none."], "values": {"electronic_permittivity": 3.28, "refractive_index": 1.81, "principal_refractive_indices": [1.789, 1.816, 1.826], "birefringence": 0.038, "reflectance_below_the_gap": 0.083, "electronic_polarisability_Å3_per_formula_unit": 7.62, "electronic_permittivity_tensor": [[3.3, 0, 0], [0, 3.2, 0], [0, 0, 3.34]], "born_charges_e": [{"site": "Li", "mean": 1.13, "tensor": [[0.99, -0.24, 0.04], [-0.17, 1.06, -0.11], [-0.05, 0.02, 1.34]]}, {"site": "Ni", "mean": 2.21, "tensor": [[2.4, 0, 0.08], [0, 2.21, 0], [0.02, 0, 2.03]]}, {"site": "As", "mean": 3.4, "tensor": [[3.48, 0, -0.07], [0, 3.36, 0], [0.22, 0, 3.37]]}, {"site": "O1", "mean": -1.68, "tensor": [[-2.35, 0, -0.08], [0, -1.32, 0], [0.09, 0, -1.36]]}, {"site": "O2", "mean": -1.66, "tensor": [[-1.46, 0, 0.27], [0, -1.23, 0], [0.26, 0, -2.28]]}, {"site": "O3", "mean": -1.71, "tensor": [[-1.53, 0.22, 0.28], [0.34, -2.04, 0.08], [0.25, 0.17, -1.55]]}]}, "structure": {"cell": {"a": 10.294, "b": 5.909, "c": 4.861}, "sites": [["Li", "4a", 0, 0, 0], ["Ni", "4c", 0.2283, 0.25, 0.4926], ["As", "4c", 0.4065, 0.25, 0.9336], ["O", "4c", 0.0574, 0.25, 0.7058], ["O", "4c", 0.4043, 0.25, 0.2781], ["O", "8d", 0.1691, 0.5284, 0.273]], "relaxed_in": "r²SCAN+U (U = 2.4 eV on Ni)", "starting_structure": "a calculated one from the Materials Project"}, "ground_state": {"method": "r²SCAN+U", "program": "dft", "energy_above_hull_meV_per_atom": 5, "magnetic_order": "antiferromagnetic"}, "run_times": {"this_property": ["HSE06 single point (28 atoms, 8 k-points, spin-polarised): 78 s on 16 vCPUs (Intel Xeon).", "HSE06 DFPT permittivity and Born charges with their ground state (28 atoms, 8 k-points, further k-points of its own for the field's response, spin-polarised): 18 min on 16 vCPUs (Intel Xeon).", "Together these used 5.2 vCPU-hours."]}}